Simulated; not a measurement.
{"fragment": "Ir(cod)Cp", "formula": "IrC13H17", "abbreviations": {"cod": "1,5-cyclooctadiene, C8H12", "Cp": "cyclopentadienyl, C5H5"}, "face": "Ir(111)", "about": "Part of a network of reactions for the thermal atomic layer deposition of Ir on itself. The slab was cut from the crystal at rev-vdW-DF2's lattice (a = 3.859 Å), and is 11.1 Å thick, with its lowest 67% of atoms held. In rev-vdW-DF2's tests of this slab with Cl, CO and an adatom, a finer k-mesh than the energies' moved an energy of adsorption by up to 0.02 eV (1.0%), a wider cell (where the site was the same) by 0.05 eV (2.3%), and more held layers by 0.06 eV (2.9%), where the percentages are of those energies' mean size.", "method": "Plane-wave PAW DFT. rev-vdW-DF2 made the structures and vibrations, from starts that learned potentials proposed, and r²SCAN+rVV10, optB88-vdW and RPBE are single points on those structures. optB88-vdW is close kin to rev-vdW-DF2, so their agreement shows little, and RPBE has no dispersion, so it binds large fragments too weakly. A star marks what is adsorbed. Each fragment is alone in its cell on a clean face, where a film that grows is crowded and rough. Energies are electronic, with no zero-point energy unless they say so. The slab is Ir150, with its lowest 100 atoms held, in a cell of 1.61 nm² by 32.5 Å, with a dipole correction. Its k-mesh is 2×2 shifted for structures and 3×3 shifted for energies, which are extrapolated from a Gaussian smearing of 0.2 eV. Each energy had a search for lower electronic states. rev-vdW-DF2's also tested for a magnet, and the other methods have spin only where it found one. Free molecules and solids were relaxed in rev-vdW-DF2 too, in cells and meshes of their own, and each method has one cutoff for them and the slab. Atoms count as bonded within 1.22 times the sum of their covalent radii plus 0.1 Å, and hollows of different stacking aren't told apart. Wavenumbers are with the slab held still, so by the reduced mass the stretch of a bond to one of its atoms is too low, by up to about half where that atom is much the lighter.", "search": "The learned potential PET-MAD relaxed 112 starts, which were made by bringing the free molecule down onto the face, so a form that lies behind a barrier isn't among them. It then tried 96 changes to the lowest. Another learned potential relaxed 144 more starts. DFT relaxed 4 of the proposed structures. Its metal stayed off the slab. ", "known_errors": ["Against 9 binding energies of H, O and small molecules on Ru, Rh and Ir, derived from measurements, the mean absolute error was 0.33 eV (29% of the mean size) in rev-vdW-DF2, 0.49 (43%) in r²SCAN+rVV10, 0.33 (29%) in optB88-vdW and 0.29 (25%) in RPBE. In rev-vdW-DF2, all of them were too strong. RPBE's error is mostly that of NH₃ and two alkanes, which it binds too weakly or not at all. In rev-vdW-DF2, 7 differences between them of over 0.2 eV (0.61 on average) were 25% off, and 100% had the right sign. So rev-vdW-DF2 missed our pass mark (0.2 eV and 25%, with differences under 50% off and 85% right in sign). Trends between faces are barely tested. No measured case had a halogen, a precursor or a large ligand, or was on Mo or a compound.", "In all 26 whole reactions that were checked against tabulated enthalpies (of metal halides, carbonyls and RuO₄), all four methods put the way from the gaseous precursor to the film too far uphill, by a mean 1.6 to 1.9 eV a molecule (47% to 57% of the mean size). Their spread doesn't show this error, and how it's shared among the steps is unknown.", "A random 75 early fragments were searched again, about three times as hard and from another seed. In rev-vdW-DF2 that found a state over 0.1 eV lower (3% of a mean formation energy) in 6 of them, by at most 0.8 eV. The larger ones among them had had about 50 to 65 starts on PET-MAD, where later ones have 112."], "adsorption_energy_eV": {"reaction": "Ir(cod)Cp(g) → Ir(cod)(Cp)*", "rev-vdW-DF2": -1.22, "r²SCAN+rVV10": -1.56, "optB88-vdW": -1.28, "RPBE": 0.5, "range": "2.06 eV, 181% of their mean size (0.34 eV without RPBE)", "signs": "differ, but only by RPBE's"}, "formation_energy_eV": {"reaction": "Ir(solid) + 13 CH4(g) → Ir(cod)(Cp)* + 17.5 H2(g)", "rev-vdW-DF2": 13.12, "r²SCAN+rVV10": 14.49, "optB88-vdW": 13.04, "RPBE": 16.68, "range": "3.64 eV, 25% of their mean size (1.45 eV without RPBE)", "signs": "agree"}, "desorption": {"about": "Whole, by detailed balance with an ideal gas, assuming that every collision sticks with no barrier, on 15 sites a nm². It may react sooner. The adsorbate's atoms vibrate harmonically on a rigid slab, with imaginary modes and those under 50 cm⁻¹ raised to that, which understates the entropy of what is loosely bound.", "°C": [200, 300, 400], "rev-vdW-DF2_zero_point_change_on_adsorbing_eV": -0.1, "free_energy_of_adsorption_at_10_Pa_eV": {"rev-vdW-DF2": [0.12, 0.41, 0.7], "r²SCAN+rVV10": [-0.22, 0.07, 0.36], "optB88-vdW": [0.05, 0.34, 0.63]}, "log10_rate_constant_per_s": {"rev-vdW-DF2": [4.9, 7.2, 8.8], "r²SCAN+rVV10": [1.3, 4.2, 6.2], "optB88-vdW": [4.2, 6.6, 8.3], "range": [3.6, 3.0, 2.6]}, "unbound_at_this_structure_or_too_weakly_bound_for_a_rate_in": ["RPBE"]}, "in_rev-vdW-DF2": {"bonded": "C to 1 Ir", "bonds_to_the_slab_Å": {"C26–Ir(s)": [2.11]}, "own_bonds_Å": {"Ir1–C2": 2.13, "Ir1–C4": 2.14, "C2–C4": 1.44, "C4–C6": 1.53, "C6–C9": 1.54, "Ir1–C12": 2.14, "C9–C12": 1.51, "Ir1–C14": 2.14, "C12–C14": 1.43, "C14–C16": 1.52, "C2–C19": 1.51, "C16–C19": 1.53, "Ir1–C22": 2.32, "Ir1–C24": 2.21, "C22–C24": 1.42, "Ir1–C26": 2.27, "C24–C26": 1.48, "Ir1–H27": 1.95, "C26–H27": 1.27, "Ir1–C28": 2.23, "C26–C28": 1.48, "Ir1–C30": 2.33, "C22–C30": 1.43, "C28–C30": 1.42}, "bader_charge_e": 0.36, "bader_charges_e": {"Ir1": 0.56, "C2": -0.09, "C4": -0.09, "C6": 0.05, "C9": 0.06, "C12": -0.08, "C14": -0.09, "C16": 0.04, "C19": 0.04, "C22": -0.07, "C24": -0.11, "C26": -0.18, "C28": -0.11, "C30": -0.06}, "work_function_eV": {"clean": 5.75, "with_it": 4.18}, "d_band_centre_of_the_bonded_atoms_when_clean_eV": -2.13, "largest_move_of_a_slab_atom_Å": 0.12, "wavenumbers_cm-1": "22 27 46 49 65 83 122 170 174 196 212 245 252 288 308 323 384 395 397 477 486 504 525 550 598 639 679 695 778 789 800 803 814 819 823 833 865 879 887 898 902 929 961 972 980 996 997 1004 1025 1044 1056 1078 1087 1134 1142 1153 1168 1189 1216 1226 1252 1270 1284 1302 1313 1318 1341 1346 1380 1387 1393 1404 1419 1429 1433 1458 1642 2745 2893 2905 2918 2951 2955 2959 2987 2989 2998 3013 3025 3099 3104 3136 3150", "poses_and_their_eV_above_it_on_the_structures_mesh": [["C to 1 Ir", 0.0], ["C to 1 Ir", 0.03], ["no bond to the slab", 0.07]], "structure_Å": "Ir1 0.00 0.00 3.99; C2 -2.13 0.10 4.01; H3 -2.56 -0.78 3.50; C4 -1.66 -0.08 5.35; H5 -1.73 -1.09 5.76; C6 -1.71 1.05 6.38; H7 -1.95 0.63 7.37; H8 -2.53 1.73 6.13; C9 -0.37 1.79 6.45; H10 -0.51 2.83 6.80; H11 0.29 1.30 7.19; C12 0.36 1.78 5.12; H13 1.44 1.96 5.19; C14 -0.25 2.12 3.86; H15 0.43 2.51 3.09; C16 -1.69 2.59 3.73; H17 -1.76 3.28 2.87; H18 -1.98 3.18 4.62; C19 -2.66 1.42 3.49; H20 -2.81 1.31 2.40; H21 -3.67 1.63 3.90; C22 2.04 -1.05 4.35; H23 2.72 -0.81 5.16; C24 1.98 -0.39 3.09; H25 2.63 0.42 2.76; C26 0.97 -1.03 2.23; H27 0.08 -0.15 2.06; C28 0.34 -2.03 3.13; H29 -0.49 -2.67 2.84; C30 1.03 -2.06 4.37; H31 0.80 -2.72 5.20; Ir(s) 0.99 -1.09 0.12"}, "run_times": ["a search for a fragment's poses with the learned potential PET-MAD (181 atoms): 1,373 s on 16 vCPUs (AMD EPYC).", "relaxations with a learned potential, and not DFT (181 atoms): 33 s on one shared H100.", "rev-vdW-DF2 relaxation of a slab, 5 runs (150 to 181 atoms): 177 to 2,046 s each on 16 vCPUs (AMD EPYC).", "a run of the DFT code that needed more memory, 2 runs (150 to 181 atoms): 257 to 407 s each on 16 vCPUs (AMD EPYC).", "rev-vdW-DF2 single point on a slab, with a search for lower electronic states, 2 runs (150 to 181 atoms): 979 to 1,662 s each on 32 vCPUs (AMD EPYC, Intel Xeon).", "r²SCAN+rVV10 single point on a slab, with a search for lower electronic states, 2 runs (150 to 181 atoms): 796 to 1,161 s each on 16 vCPUs (AMD EPYC).", "optB88-vdW single point on a slab, with a search for lower electronic states, 2 runs (150 to 181 atoms): 234 to 408 s each on 16 vCPUs (AMD EPYC).", "RPBE single point on a slab, with a search for lower electronic states, 2 runs (150 to 181 atoms): 158 to 312 s each on 16 vCPUs (AMD EPYC).", "rev-vdW-DF2 single point on a slab, with a search for lower electronic states (150 atoms): 92 s on 16 vCPUs (AMD EPYC).", "rev-vdW-DF2 force constants of an adsorbate by finite differences in the DFT code, 6 runs (181 atoms): 2,078 to 3,709 s each on 16 vCPUs (AMD EPYC)."]}